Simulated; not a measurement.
{"formula": "Y3Ni8Cu", "space_group": "R3m", "property": "plasma frequency and Fermi velocity", "method": {"name": "r²SCAN", "program": "The DFT code and BoltzTraP2 26.3.1", "known_error": "In our tests on 28 metals, its plasma frequencies missed the measured ones by 13% in the median and were mostly too high, most of all in the magnets Fe and FeSn, at 1.7 and 2.6 times the measured."}, "notes": ["BoltzTraP2 interpolated the bands from 132 irreducible k-points. The sums over the Fermi surface are at 300 K, without spin–orbit coupling. The plasma frequency is Drude's, unscreened. All electrons are taken to have one mean free path λ, which isn't calculated. Correlations that make electrons heavier are left out.", "These are the figures of the magnetic order that is given, and can change much with that order."], "caution": "The crystal's structure or ground state is in some doubt; see the notes after the results.", "values": {"plasma_frequency_eV": 2.74, "rms_fermi_velocity_1e5_m_per_s": 2.48, "resistivity_times_mean_free_path_1e-16_ohm_m2": 17.7, "lowest_plasma_frequency_eV": 2.59, "highest_plasma_frequency_eV": 2.81, "resistivity_times_mean_free_path_along_best_axis_1e-16_ohm_m2": 16.7, "resistivity_times_mean_free_path_along_worst_axis_1e-16_ohm_m2": 20.2, "spin_polarisation_of_current_percent": -9}, "structure": {"cell": {"a": 4.927, "c": 24.247}, "sites": [["Y", "3a", 0, 0, 0], ["Y", "3a", 0, 0, 0.1303], ["Y", "3a", 0, 0, 0.5191], ["Ni", "3a", 0, 0, 0.3192], ["Ni", "3a", 0, 0, 0.8197], ["Ni", "9b", 0.1684, 0.8316, 0.4015], ["Ni", "9b", 0.1687, 0.8313, 0.9041], ["Cu", "3a", 0, 0, 0.6392]], "relaxed_in": "r²SCAN", "starting_structure": "a calculated one from the Alexandria database"}, "ground_state": {"method": "r²SCAN", "program": "dft", "energy_above_hull_meV_per_atom": 33, "magnetic_order": "ferromagnetic", "kind_of_order_is_decided_in_this_method": false}, "notes_on_the_results": {"notes": ["The plasma frequency is 2.81 eV in the ab plane and 2.59 along c, with a root mean square of 2.74.", "The resistivity times λ is 16.7 × 10⁻¹⁶ Ω m² in the ab plane and 20.2 along c, with a harmonic mean of 17.7.", "The mean plasma frequency is 1.85 eV for the majority spin and 2.02 eV for the minority spin, which add in squares. In these sums the two spins have 0.22 and 0.44 states per eV and atom, with root-mean-square velocities of 2.90 and 2.24 × 10⁵ m/s. With one relaxation time, the current's spin polarisation is 9%, in favour of the minority spin.", "The remaining notes are on the crystal's structure and ground state.", "The magnetic order is undecided, since the lowest states are too close to rank with confidence. DFT often gives a metal weak moments that the real one lacks, so this one's may not be real."]}, "run_times": {"this_property": ["r²SCAN single point with band energies, 3 runs (12 atoms, 500 k-points, spin-polarised): from 35 s (bands at 58 k-points) to 71 s (bands at 320 k-points) on 16 vCPUs (AMD EPYC), summing to 2.4 min.", "BoltzTraP2, band interpolation and Boltzmann transport, 2 runs (12 atoms, 19 bands): 7 s (58 irreducible k-points) and 7 s (132 irreducible k-points) on 4 vCPUs (AMD EPYC).", "Together these used 39 vCPU-minutes."]}}